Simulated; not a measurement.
{"series": "A molecule breaks one of a surface atom's bonds (the etchant: HF; the surface: Ge(111), with one H on each top Ge atom; the site: 1; the bond: to *Ge (a back bond); the atom's end groups: HCl₂; the atom's bonds to the solid: 1; the added atom: Si)", "what_changes": "the proton's relay", "about": "These values are gathered from the members' own records, and the series may have further members that aren't given here. A pair of members is compared in the methods that have both. The methods disagree on it if two put it in opposite orders, each by more than any stated margin, and it's otherwise too close to tell if one is within that margin. Signs are counted likewise. A percentage is null where the mean size is within the margin. Agreement between methods doesn't show that they're right.", "quantities": [{"quantity": "the barrier from the lowest earlier minimum on the surface to the saddle, in eV", "methods_and_checks": ["Plane-wave PAW DFT on slabs in VASP 6.6.1, with no zero-point terms. A learned potential proposed the structures, r²SCAN+rVV10 converged them, and any other method is a single point on those. Where 17 saddles from the same search were set against experiments, mostly for small molecules on silicon and metals, r²SCAN+rVV10's energy from the gas was off by 0.38 eV on average (70% of their mean size), and too low in 16. Against seven measured activation energies of eliminations from silanes, halodisilanes and germanes in the gas, r²SCAN+rVV10 with zero-point terms was off by 0.18 eV on average (8%), and missed our mark on the changes between like reactions (0.28 eV off, or about 100% of their mean size). On those molecules ωB97M-V (7%) and CCSD(T) (5%) met our marks. The highest step of one atom's removal didn't predict the measured activation energies of eight whole etches of Si and SiO₂, and missed our mark. Three of those, all by halogens or their atoms, had a stage for which no path to a stable product was found, and the other five were off by 0.8 eV on average (about 80%). These checks, and any counts of repeated searches, are from calculations in our DFT code, another code. The quickest 26 of 28 steps that were searched afresh in both codes had the same sort of outcome, though in one a search found only a part of the path. Their r²SCAN+rVV10 barriers and other energies differed by a mean 0.018 eV (under 2%), and by at most 0.05 eV but for two reaction energies (0.13 and 0.28 eV), whose searches probably found different products. The other 2 weren't compared. RPBE has no dispersion term, so can put a state that dispersion binds, as it does a large adsorbed molecule, far too high. The methods' agreement is therefore also counted without it. A value “on a cluster” is a hybrid's on the slab, corrected to the named method on a cluster that is cut from it, and so isn't independent of that hybrid's."], "members": [{"member": "H₂O", "r²SCAN+rVV10": 0.88, "HSE06-D3(BJ)": 1.09, "rev-vdW-DF2": 0.81, "RPBE": 0.86}, {"member": "none", "r²SCAN+rVV10": 1.47, "HSE06-D3(BJ)": 1.66, "rev-vdW-DF2": 1.44, "RPBE": 1.54, "ωB97M-V on a cluster": 1.7}], "agreement": {"margin": 0.03, "all methods but RPBE and ωB97M-V on a cluster": {"on_each_member's_sign": {"agree": 2, "disagree": 0}, "on_each_pair's_order": {"agree": 1, "disagree": 0}}, "all methods": {"on_each_member's_sign": {"agree": 2, "disagree": 0}, "on_each_pair's_order": {"agree": 1, "disagree": 0}}, "HSE06-D3(BJ) against r²SCAN+rVV10": {"on_each_member's_sign": {"agree": 2, "disagree": 0}, "on_each_pair's_order": {"agree": 1, "disagree": 0}, "mean_difference": 0.2, "mean_absolute_difference_as_percent_of_the_mean_size": 17.0, "mean_absolute_difference_in_changes_between_members_as_percent_of_their_mean_size": 3.4}, "rev-vdW-DF2 against r²SCAN+rVV10": {"on_each_member's_sign": {"agree": 2, "disagree": 0}, "on_each_pair's_order": {"agree": 1, "disagree": 0}, "mean_difference": -0.05, "mean_absolute_difference_as_percent_of_the_mean_size": 4.3, "mean_absolute_difference_in_changes_between_members_as_percent_of_their_mean_size": 6.8}, "RPBE against r²SCAN+rVV10": {"on_each_member's_sign": {"agree": 2, "disagree": 0}, "on_each_pair's_order": {"agree": 1, "disagree": 0}, "mean_difference": 0.025, "mean_absolute_difference_as_percent_of_the_mean_size": 3.8, "mean_absolute_difference_in_changes_between_members_as_percent_of_their_mean_size": 15.3}}}, {"quantity": "the largest rise on the whole way from the reactants to the products, any desorption included, in eV", "methods_and_checks": ["Plane-wave PAW DFT on slabs in VASP 6.6.1, with no zero-point terms. A learned potential proposed the structures, r²SCAN+rVV10 converged them, and any other method is a single point on those. Where 17 saddles from the same search were set against experiments, mostly for small molecules on silicon and metals, r²SCAN+rVV10's energy from the gas was off by 0.38 eV on average (70% of their mean size), and too low in 16. Against seven measured activation energies of eliminations from silanes, halodisilanes and germanes in the gas, r²SCAN+rVV10 with zero-point terms was off by 0.18 eV on average (8%), and missed our mark on the changes between like reactions (0.28 eV off, or about 100% of their mean size). On those molecules ωB97M-V (7%) and CCSD(T) (5%) met our marks. The highest step of one atom's removal didn't predict the measured activation energies of eight whole etches of Si and SiO₂, and missed our mark. Three of those, all by halogens or their atoms, had a stage for which no path to a stable product was found, and the other five were off by 0.8 eV on average (about 80%). These checks, and any counts of repeated searches, are from calculations in our DFT code, another code. The quickest 26 of 28 steps that were searched afresh in both codes had the same sort of outcome, though in one a search found only a part of the path. Their r²SCAN+rVV10 barriers and other energies differed by a mean 0.018 eV (under 2%), and by at most 0.05 eV but for two reaction energies (0.13 and 0.28 eV), whose searches probably found different products. The other 2 weren't compared. RPBE has no dispersion term, so can put a state that dispersion binds, as it does a large adsorbed molecule, far too high. The methods' agreement is therefore also counted without it. A value “on a cluster” is a hybrid's on the slab, corrected to the named method on a cluster that is cut from it, and so isn't independent of that hybrid's."], "members": [{"member": "H₂O", "r²SCAN+rVV10": 0.88, "HSE06-D3(BJ)": 1.09, "rev-vdW-DF2": 0.81, "RPBE": 0.86}, {"member": "none", "r²SCAN+rVV10": 1.47, "HSE06-D3(BJ)": 1.66, "rev-vdW-DF2": 1.44, "RPBE": 1.54, "ωB97M-V on a cluster": 1.7}], "agreement": {"margin": 0.03, "all methods but RPBE and ωB97M-V on a cluster": {"on_each_member's_sign": {"agree": 2, "disagree": 0}, "on_each_pair's_order": {"agree": 1, "disagree": 0}}, "all methods": {"on_each_member's_sign": {"agree": 2, "disagree": 0}, "on_each_pair's_order": {"agree": 1, "disagree": 0}}, "HSE06-D3(BJ) against r²SCAN+rVV10": {"on_each_member's_sign": {"agree": 2, "disagree": 0}, "on_each_pair's_order": {"agree": 1, "disagree": 0}, "mean_difference": 0.2, "mean_absolute_difference_as_percent_of_the_mean_size": 17.0, "mean_absolute_difference_in_changes_between_members_as_percent_of_their_mean_size": 3.4}, "rev-vdW-DF2 against r²SCAN+rVV10": {"on_each_member's_sign": {"agree": 2, "disagree": 0}, "on_each_pair's_order": {"agree": 1, "disagree": 0}, "mean_difference": -0.05, "mean_absolute_difference_as_percent_of_the_mean_size": 4.3, "mean_absolute_difference_in_changes_between_members_as_percent_of_their_mean_size": 6.8}, "RPBE against r²SCAN+rVV10": {"on_each_member's_sign": {"agree": 2, "disagree": 0}, "on_each_pair's_order": {"agree": 1, "disagree": 0}, "mean_difference": 0.025, "mean_absolute_difference_as_percent_of_the_mean_size": 3.8, "mean_absolute_difference_in_changes_between_members_as_percent_of_their_mean_size": 15.3}}}, {"quantity": "the saddle's energy from the gas, in eV", "methods_and_checks": ["Plane-wave PAW DFT on slabs in VASP 6.6.1, with no zero-point terms. A learned potential proposed the structures, r²SCAN+rVV10 converged them, and any other method is a single point on those. Where 17 saddles from the same search were set against experiments, mostly for small molecules on silicon and metals, r²SCAN+rVV10's energy from the gas was off by 0.38 eV on average (70% of their mean size), and too low in 16. Against seven measured activation energies of eliminations from silanes, halodisilanes and germanes in the gas, r²SCAN+rVV10 with zero-point terms was off by 0.18 eV on average (8%), and missed our mark on the changes between like reactions (0.28 eV off, or about 100% of their mean size). On those molecules ωB97M-V (7%) and CCSD(T) (5%) met our marks. The highest step of one atom's removal didn't predict the measured activation energies of eight whole etches of Si and SiO₂, and missed our mark. Three of those, all by halogens or their atoms, had a stage for which no path to a stable product was found, and the other five were off by 0.8 eV on average (about 80%). These checks, and any counts of repeated searches, are from calculations in our DFT code, another code. The quickest 26 of 28 steps that were searched afresh in both codes had the same sort of outcome, though in one a search found only a part of the path. Their r²SCAN+rVV10 barriers and other energies differed by a mean 0.018 eV (under 2%), and by at most 0.05 eV but for two reaction energies (0.13 and 0.28 eV), whose searches probably found different products. The other 2 weren't compared. RPBE has no dispersion term, so can put a state that dispersion binds, as it does a large adsorbed molecule, far too high. The methods' agreement is therefore also counted without it. A value “on a cluster” is a hybrid's on the slab, corrected to the named method on a cluster that is cut from it, and so isn't independent of that hybrid's."], "members": [{"member": "H₂O", "r²SCAN+rVV10": 0.08, "HSE06-D3(BJ)": 0.34, "rev-vdW-DF2": 0.07, "RPBE": 0.6}, {"member": "none", "r²SCAN+rVV10": 1.24, "HSE06-D3(BJ)": 1.46, "rev-vdW-DF2": 1.23, "RPBE": 1.52, "ωB97M-V on a cluster": 1.51}], "agreement": {"margin": 0.03, "all methods but RPBE and ωB97M-V on a cluster": {"on_each_member's_sign": {"agree": 2, "disagree": 0}, "on_each_pair's_order": {"agree": 1, "disagree": 0}}, "all methods": {"on_each_member's_sign": {"agree": 2, "disagree": 0}, "on_each_pair's_order": {"agree": 1, "disagree": 0}}, "HSE06-D3(BJ) against r²SCAN+rVV10": {"on_each_member's_sign": {"agree": 2, "disagree": 0}, "on_each_pair's_order": {"agree": 1, "disagree": 0}, "mean_difference": 0.24, "mean_absolute_difference_as_percent_of_the_mean_size": 36.4, "mean_absolute_difference_in_changes_between_members_as_percent_of_their_mean_size": 3.4}, "rev-vdW-DF2 against r²SCAN+rVV10": {"on_each_member's_sign": {"agree": 2, "disagree": 0}, "on_each_pair's_order": {"agree": 1, "disagree": 0}, "mean_difference": -0.01, "mean_absolute_difference_as_percent_of_the_mean_size": 1.5, "mean_absolute_difference_in_changes_between_members_as_percent_of_their_mean_size": 0.0}, "RPBE against r²SCAN+rVV10": {"on_each_member's_sign": {"agree": 2, "disagree": 0}, "on_each_pair's_order": {"agree": 1, "disagree": 0}, "mean_difference": 0.4, "mean_absolute_difference_as_percent_of_the_mean_size": 60.6, "mean_absolute_difference_in_changes_between_members_as_percent_of_their_mean_size": 20.7}}}, {"quantity": "the adsorption energy, in eV", "methods_and_checks": ["Plane-wave PAW DFT on slabs in VASP 6.6.1, with no zero-point terms. A learned potential proposed the structures, r²SCAN+rVV10 converged them, and any other method is a single point on those. Where 17 saddles from the same search were set against experiments, mostly for small molecules on silicon and metals, r²SCAN+rVV10's energy from the gas was off by 0.38 eV on average (70% of their mean size), and too low in 16. Against seven measured activation energies of eliminations from silanes, halodisilanes and germanes in the gas, r²SCAN+rVV10 with zero-point terms was off by 0.18 eV on average (8%), and missed our mark on the changes between like reactions (0.28 eV off, or about 100% of their mean size). On those molecules ωB97M-V (7%) and CCSD(T) (5%) met our marks. The highest step of one atom's removal didn't predict the measured activation energies of eight whole etches of Si and SiO₂, and missed our mark. Three of those, all by halogens or their atoms, had a stage for which no path to a stable product was found, and the other five were off by 0.8 eV on average (about 80%). These checks, and any counts of repeated searches, are from calculations in our DFT code, another code. The quickest 26 of 28 steps that were searched afresh in both codes had the same sort of outcome, though in one a search found only a part of the path. Their r²SCAN+rVV10 barriers and other energies differed by a mean 0.018 eV (under 2%), and by at most 0.05 eV but for two reaction energies (0.13 and 0.28 eV), whose searches probably found different products. The other 2 weren't compared. RPBE has no dispersion term, so can put a state that dispersion binds, as it does a large adsorbed molecule, far too high. The methods' agreement is therefore also counted without it. A value “on a cluster” is a hybrid's on the slab, corrected to the named method on a cluster that is cut from it, and so isn't independent of that hybrid's."], "members": [{"member": "H₂O", "r²SCAN+rVV10": -0.8, "HSE06-D3(BJ)": -0.74, "rev-vdW-DF2": -0.74, "RPBE": -0.26, "ωB97M-V on a cluster": -0.7}, {"member": "none", "r²SCAN+rVV10": -0.23, "HSE06-D3(BJ)": -0.2, "rev-vdW-DF2": -0.21, "RPBE": -0.02, "ωB97M-V on a cluster": -0.19}], "agreement": {"margin": 0.03, "all methods but RPBE and ωB97M-V on a cluster": {"on_each_member's_sign": {"agree": 2, "disagree": 0}, "on_each_pair's_order": {"agree": 1, "disagree": 0}}, "all methods": {"on_each_member's_sign": {"agree": 1, "disagree": 0, "too_close_to_tell": 1}, "on_each_pair's_order": {"agree": 1, "disagree": 0}}, "HSE06-D3(BJ) against r²SCAN+rVV10": {"on_each_member's_sign": {"agree": 2, "disagree": 0}, "on_each_pair's_order": {"agree": 1, "disagree": 0}, "mean_difference": 0.045, "mean_absolute_difference_as_percent_of_the_mean_size": 8.7, "mean_absolute_difference_in_changes_between_members_as_percent_of_their_mean_size": 5.3}, "rev-vdW-DF2 against r²SCAN+rVV10": {"on_each_member's_sign": {"agree": 2, "disagree": 0}, "on_each_pair's_order": {"agree": 1, "disagree": 0}, "mean_difference": 0.04, "mean_absolute_difference_as_percent_of_the_mean_size": 7.8, "mean_absolute_difference_in_changes_between_members_as_percent_of_their_mean_size": 7.0}, "RPBE against r²SCAN+rVV10": {"on_each_member's_sign": {"agree": 1, "disagree": 0, "too_close_to_tell": 1}, "on_each_pair's_order": {"agree": 1, "disagree": 0}, "mean_difference": 0.375, "mean_absolute_difference_as_percent_of_the_mean_size": 72.8, "mean_absolute_difference_in_changes_between_members_as_percent_of_their_mean_size": 57.9}, "ωB97M-V on a cluster against r²SCAN+rVV10": {"on_each_member's_sign": {"agree": 2, "disagree": 0}, "on_each_pair's_order": {"agree": 1, "disagree": 0}, "mean_difference": 0.07, "mean_absolute_difference_as_percent_of_the_mean_size": 13.6, "mean_absolute_difference_in_changes_between_members_as_percent_of_their_mean_size": 10.5}}}, {"quantity": "the reaction energy, in eV", "methods_and_checks": ["Plane-wave PAW DFT on slabs in VASP 6.6.1, with no zero-point terms. A learned potential proposed the structures, r²SCAN+rVV10 converged them, and any other method is a single point on those. Where 17 saddles from the same search were set against experiments, mostly for small molecules on silicon and metals, r²SCAN+rVV10's energy from the gas was off by 0.38 eV on average (70% of their mean size), and too low in 16. Against seven measured activation energies of eliminations from silanes, halodisilanes and germanes in the gas, r²SCAN+rVV10 with zero-point terms was off by 0.18 eV on average (8%), and missed our mark on the changes between like reactions (0.28 eV off, or about 100% of their mean size). On those molecules ωB97M-V (7%) and CCSD(T) (5%) met our marks. The highest step of one atom's removal didn't predict the measured activation energies of eight whole etches of Si and SiO₂, and missed our mark. Three of those, all by halogens or their atoms, had a stage for which no path to a stable product was found, and the other five were off by 0.8 eV on average (about 80%). These checks, and any counts of repeated searches, are from calculations in our DFT code, another code. The quickest 26 of 28 steps that were searched afresh in both codes had the same sort of outcome, though in one a search found only a part of the path. Their r²SCAN+rVV10 barriers and other energies differed by a mean 0.018 eV (under 2%), and by at most 0.05 eV but for two reaction energies (0.13 and 0.28 eV), whose searches probably found different products. The other 2 weren't compared. RPBE has no dispersion term, so can put a state that dispersion binds, as it does a large adsorbed molecule, far too high. The methods' agreement is therefore also counted without it. A value “on a cluster” is a hybrid's on the slab, corrected to the named method on a cluster that is cut from it, and so isn't independent of that hybrid's. A relay comes back unchanged, so it can't change this energy. Any differences here only show which forms of the surface and the product each case's search found."], "members": [{"member": "H₂O", "r²SCAN+rVV10": -0.98, "HSE06-D3(BJ)": -0.62, "rev-vdW-DF2": -0.8, "RPBE": -1.25}, {"member": "none", "r²SCAN+rVV10": -0.98, "HSE06-D3(BJ)": -0.62, "rev-vdW-DF2": -0.8, "RPBE": -1.25, "ωB97M-V on a cluster": -0.87}], "agreement": {"margin": 0.03, "all methods but RPBE and ωB97M-V on a cluster": {"on_each_member's_sign": {"agree": 2, "disagree": 0}, "on_each_pair's_order": {"agree": 0, "disagree": 0, "too_close_to_tell": 1}}, "all methods": {"on_each_member's_sign": {"agree": 2, "disagree": 0}, "on_each_pair's_order": {"agree": 0, "disagree": 0, "too_close_to_tell": 1}}, "HSE06-D3(BJ) against r²SCAN+rVV10": {"on_each_member's_sign": {"agree": 2, "disagree": 0}, "on_each_pair's_order": {"agree": 0, "disagree": 0, "too_close_to_tell": 1}, "mean_difference": 0.36, "mean_absolute_difference_as_percent_of_the_mean_size": 36.7, "mean_absolute_difference_in_changes_between_members_as_percent_of_their_mean_size": null}, "rev-vdW-DF2 against r²SCAN+rVV10": {"on_each_member's_sign": {"agree": 2, "disagree": 0}, "on_each_pair's_order": {"agree": 0, "disagree": 0, "too_close_to_tell": 1}, "mean_difference": 0.18, "mean_absolute_difference_as_percent_of_the_mean_size": 18.4, "mean_absolute_difference_in_changes_between_members_as_percent_of_their_mean_size": null}, "RPBE against r²SCAN+rVV10": {"on_each_member's_sign": {"agree": 2, "disagree": 0}, "on_each_pair's_order": {"agree": 0, "disagree": 0, "too_close_to_tell": 1}, "mean_difference": -0.27, "mean_absolute_difference_as_percent_of_the_mean_size": 27.6, "mean_absolute_difference_in_changes_between_members_as_percent_of_their_mean_size": null}}}]}